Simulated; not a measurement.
{"formula": "BS", "space_group": "R-3m", "property": "point defect", "of": {"defect": "O on S's site"}, "method": {"name": "HSE06 supercell at one k-point, with the atoms held where r²SCAN+rVV10 left them after a search in PBEsol, and corrected for its size", "program": "VASP 6.6.1, with our DFT code for the band gap and the permittivities, and pydefect 0.10.1 for the correction", "known_error": "This sort of defect wasn't checked systematically, but donors' levels deeper than 0.1 eV were 0.3 eV from measured ones on average, and anion vacancies' 0.5 eV."}, "notes": ["Charges from +2 to −2 were calculated, in a supercell of 64 atoms whose images lie 9.8 Å apart. There, at one mean-value k-point, away from Γ, VASP relaxed 13 defect structures with PBEsol, and then, with r²SCAN+rVV10, the best at each charge that the defect held. A relaxation stops, often at its first step in the second functional, once it is predicted to gain under 4 meV more in the first or 8 meV in the second, and that gain is counted. One that runs out of steps may have up to 50 meV left. The size correction (after Kumagai and Oba) uses a static permittivity of 4.0 to 7.6 by axis.", "An electron that might trap itself beside it wasn't sought. Only the nearest neighbours are listed, so longer bonds may be left out.", "The remaining notes are on the crystal's structure and ground state.", "The gap in r²SCAN+rVV10 is typically 20 to 30% too narrow, by our tests."], "caution": "Some of these results are doubtful; see the notes after them.", "values": {"host_band_gap_eV": 2.96, "stable_charges": [0, -1], "transition_levels": [{"charges": "0/-1", "above_valence_band_eV": 2.42, "below_conduction_band_eV": 0.54}]}, "structure": {"cell": {"a": 3.05, "c": 20.446}, "sites": [["B", "6c", 0, 0, 0.0415], ["S", "6c", 0, 0, 0.251]], "relaxed_in": "r²SCAN+rVV10", "starting_structure": "a calculated one from the Open Quantum Materials Database"}, "ground_state": {"method": "r²SCAN+rVV10", "program": "our DFT code", "energy_above_hull_meV_per_atom": 0, "magnetic_order": "none"}, "notes_on_the_results": {"notes": ["VASP then ran HSE06 on two of the defect's structures and on the perfect cell, with the atoms held. Those are the states that were stable in r²SCAN or might become so, and the hybrid hasn't tested any other charge. The valence-band top is the perfect cell's highest level, moved by r²SCAN's step from its k-point to the true top, and the gap of 3.0 eV is HSE06's by our DFT code.", "As the Fermi level rises through the gap, the defect's charge goes from 0 to −1. (0/−1) lies 2.42 eV above the valence-band top and 0.54 eV below the conduction-band bottom. No positive state was found to be stable in the gap.", "Counting from the valence-band top, the study from r²SCAN+rVV10's energies, in the same gap, has (0/−1) at 2.32 eV.", "At a charge of 0, it has 3 B at 1.61 Å, where S had 3 B at 1.95 Å, and lies 0.5 Å off the site. At a charge of −1, with one unpaired electron and 56% of the atoms' spin on one B, it has 2 B at 1.43 Å, where S had 3 B at 1.95 Å (of which 1 B is now 2.59 Å away), and lies 0.6 Å off the site.", "HSE06 often makes so wide a gap too narrow, by a few tenths of an eV or, in the widest, by over 2 eV, so levels may lie further from one edge or both than is given, and one just inside the true gap may be missed."]}, "run_times": {"this_property": ["Our DFT code, r²SCAN single point, 2 runs (4 atoms): 2 s (200 k-points) and 3 s (722 k-points) on 4 vCPUs (Intel Xeon 6975P-C).", "Our DFT code, r²SCAN single point with band energies, 3 runs (4 atoms): from 5 s (200 k-points, bands at 34 k-points) to 12 s (200 k-points, bands at 105 k-points) on 4 vCPUs, summing to 22 s.", "Our DFT code, HSE06 single point with band energies (4 atoms, 200 k-points, bands at 3 k-points): 14 s on 16 vCPUs (AMD EPYC).", "Our DFT code, r²SCAN DFPT Γ-point phonons, permittivity and Born charges with their ground state (4 atoms, 200 k-points, further k-points of its own for the field's response): 16 s on 4 vCPUs (AMD EPYC).", "pydefect, finite-size charge corrections, 14 runs: 2 to 3 s each on 4 vCPUs (AMD EPYC), summing to 33 s.", "Its runs, timed or not, include those on the perfect crystal, and the semilocal search for the defect's structures."]}}